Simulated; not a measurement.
{"material": "AuGa with Zn on 6 of 12 Au sites and In on 2 of 12 Ga sites", "family": "alloyed compounds of solder joints and wire bonds", "design": {"compound": "AuGa", "pad_additive": "Zn", "pad_percent": 50, "solder_additive": "In", "solder_percent": 20}, "formula": "Au3Zn3Ga5In", "started_from": "a measured structure of the plain compound (Wyckoff, Crystal Structures, volume 1, 1963; Crystallography Open Database 9008926)", "space_group_of_that_start": "Pnma", "method": "r²SCAN, at 0 K, with the cell and atoms relaxed and without spin–orbit coupling", "check_against_measurements": {"summary": "For plain compounds the change of volume passed its check against diffraction, where differences between two missed by 1.6 percentage points (root mean square, 106 crystals), or 2.1 for those of Fe and Co (19). So did an additive's effect on it in alloys without Fe or Co, missing by 0.8 in 10 series. The heat was compared with calorimetry on 52 crystals, and on 11 additions, whose effects it missed by 3.7 kJ for each mole of atoms, against a bar of 2.5, and the energy above rivals is unchecked.", "properties": {"change of volume": {"bar": "missed, with an error in an additive's effect of 1.01 percentage points in alloys with Fe or Co, the only ones that missed, against a bar of 1 and 1.7 for predicting no change", "least_change_taken_as_resolved": "2.2 percentage points"}, "heat of reaction": {"bar": "missed, with an error in a change of 11 kJ for each mole of atoms, against a bar of 8 and 27 for predicting no change", "least_change_taken_as_resolved": "11.1 kJ/mol of atoms"}}}, "warnings": "The compound is in the lowest of the ordered structures that were tried, which isn't always the one that is known, and it may form only when hot or under pressure. Most measured compounds of Cu, Ni, Fe and Co give out more heat than is calculated, so a positive heat needn't mean that one doesn't form. The rivals are the elements and a list of binary compounds, calculated in the same way, with no solid solutions or ternary compounds. Phonons aren't tested.", "volume_change_on_forming_from_the_solid_elements_percent": 0.28, "heat_of_formation_kJ_per_mole_of_atoms": -7.84, "energy_above_its_rivals_kJ_per_mole_of_atoms": 9.84, "rivals_lowest_mixture_by_shares_of_the_atoms": {"Ga": 0.167, "AuGa2": 0.375, "AuIn2": 0.125, "AuZn3": 0.333}, "largest_move_of_an_atom_on_relaxing_angstrom": 0.84, "largest_strain_of_the_cells_shape_percent": 6.7, "passes_the_test_of_stability": false, "test_of_stability": "On relaxing, no atom moves by over 0.6 Å and the cell's shape strains by at most 12%. The crystal also lies at most 5 kJ for each mole of atoms above its rivals, or, if the compound without additives already lies above its own rivals, at most 5 kJ more than that.", "volume_cubic_angstrom_per_atom": 18.229, "density_g_per_cm3": 9.493, "structure_before_relaxing": {"cell_angstrom": [[7.2944, 0.0, 0.0], [-1.6746, 7.2196, 0.0], [-2.2706, -3.9106, 8.331]], "symbols": ["Au", "Zn", "Au", "Au", "Ga", "Ga", "In", "Ga", "Au", "Zn", "Zn", "Zn", "In", "Ga", "Ga", "Ga", "Zn", "Au", "Zn", "Au", "Ga", "Ga", "Ga", "Ga"], "fractional_positions": [[0.84867, 0.816, 0.85867], [0.818, 0.184, 0.808], [0.19533, 0.316, 0.68533], [0.47133, 0.684, 0.98133], [0.59, 0.41, 0.785], [0.07667, 0.59, 0.88167], [0.51667, 0.91, 0.82167], [0.15, 0.09, 0.845], [0.51533, 0.816, 0.52533], [0.48467, 0.184, 0.47467], [0.862, 0.316, 0.352], [0.138, 0.684, 0.648], [0.25667, 0.41, 0.45167], [0.74333, 0.59, 0.54833], [0.18333, 0.91, 0.48833], [0.81667, 0.09, 0.51167], [0.182, 0.816, 0.192], [0.15133, 0.184, 0.14133], [0.52867, 0.316, 0.01867], [0.80467, 0.684, 0.31467], [0.92333, 0.41, 0.11833], [0.41, 0.59, 0.215], [0.85, 0.91, 0.155], [0.48333, 0.09, 0.17833]]}, "structure_after_relaxing": {"cell_angstrom": [[7.4748, 0.0737, 0.0236], [-1.6549, 6.7526, 0.1532], [-2.3219, -3.5148, 8.5575]], "symbols": ["Au", "Zn", "Au", "Au", "Ga", "Ga", "In", "Ga", "Au", "Zn", "Zn", "Zn", "In", "Ga", "Ga", "Ga", "Zn", "Au", "Zn", "Au", "Ga", "Ga", "Ga", "Ga"], "fractional_positions": [[0.88908, 0.82687, 0.82756], [0.84875, 0.17432, 0.77986], [0.14582, 0.32762, 0.69161], [0.47767, 0.6595, 0.9734], [0.6791, 0.46199, 0.8358], [0.09278, 0.6002, 0.91553], [0.52074, 0.90598, 0.79345], [0.22202, 0.09673, 0.85835], [0.46166, 0.80649, 0.45969], [0.57041, 0.2226, 0.55012], [0.74063, 0.28788, 0.32361], [0.07509, 0.65104, 0.62505], [0.26004, 0.38709, 0.4466], [0.68889, 0.59705, 0.53346], [0.21892, 0.98562, 0.55622], [0.81762, 0.03845, 0.46832], [0.17925, 0.84879, 0.24066], [0.10967, 0.14453, 0.13262], [0.58816, 0.37951, 0.0793], [0.8961, 0.68469, 0.34773], [0.9434, 0.4253, 0.09903], [0.33843, 0.5368, 0.17788], [0.81128, 0.92788, 0.17519], [0.4245, 0.02311, 0.10894]]}, "additives_sites": "One ordered arrangement, the lowest that the learned potential PET-MAD found on relaxing candidates. It also gave the starting volume.", "run_times": ["search of arrangements with the learned potential PET-MAD (24 atoms): 251 s on 16 vCPUs (AMD EPYC).", "r²SCAN relaxation of the cell (24 atoms): 1,496 s on 16 vCPUs (AMD EPYC).", "r²SCAN relaxation of the cell (24 atoms): 1,019 s on 60 vCPUs (AMD EPYC).", "r²SCAN bands in the DFT code (24 atoms): 124 s on 60 vCPUs (AMD EPYC)."]}